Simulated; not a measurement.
{"formula": "DyCuS2", "space_group": "Pnma", "property": "second-order optical susceptibility", "method": {"name": "the symmetry of the structure as r²SCAN relaxed it, within 0.03 Å", "program": "our DFT code", "known_error": "It is exact for that structure, but the relaxation can lose a weak distortion, and can't find one that the starting structure's symmetry forbids."}, "notes": ["The remaining notes are on the crystal's structure and ground state.", "Dy is calculated as trivalent, with its 4f electrons held in the core, so their moment and levels are left out. Its PAW file is pslibrary's, regenerated with an added f projector that was set by agreement with VASP.", "r²SCAN puts Cu's and Ag's filled d levels too high, so such a compound's gap is typically 0.6 to 1.1 eV too narrow, and can close."], "structure": {"cell": {"a": 13.418, "b": 3.94, "c": 6.237}, "sites": [["Dy", "4c", 0.1341, 0.25, 0.0013], ["Cu", "4c", 0.4567, 0.25, 0.1241], ["S", "4c", 0.2973, 0.25, 0.2564], ["S", "4c", 0.4608, 0.25, 0.7466]], "relaxed_in": "r²SCAN", "starting_structure": "a calculated one from the Materials Project"}, "values": {"powder_d_pm_per_V": 0.0, "largest_d_with_pump_and_harmonic_polarised_alike_pm_per_V": 0.0}, "ground_state": {"method": "r²SCAN", "program": "our DFT code", "energy_above_hull_meV_per_atom": 0, "magnetic_order_without_4f_moments": "none"}, "notes_on_the_results": {"notes": ["It is zero, since the crystal has an inversion centre.", "The remaining notes are on the crystal's structure and ground state.", "The crystal's relaxation began in space group P2_12_12_1 with 16 atoms in the primitive cell, and ended within 0.03 Å of the higher symmetry of space group Pnma."]}}